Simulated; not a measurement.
{"formula": "Ca2AuAs", "space_group": "Fm-3m", "property": "orbital make-up of the electronic states", "method": {"name": "r²SCAN, with Löwdin's projections of the states", "program": "our DFT code", "known_error": "In our tests on 61 crystals, our DFT code and VASP agreed within 0.05 eV on a centre and 1 point on a share nine times in ten, but another choice of orbitals often changes a share by 10 to 60% of itself, and typically moves a centre by 0.1 eV, or by 0.3 for an early metal's d and 0.7 for a metal's p."}, "notes": ["Our DFT code projects the states on free atoms' orbitals, made orthogonal by Löwdin's method, and our own script averages over energy, so counts and shares are approximate.", "A shell's centre is the mean energy of the middle 80% of its filled states, over all its element's atoms, and its marks are the means around their 10% and 90% points. Its count includes its share of the bonds, so a formally empty shell has one too.", "Energies are from the valence-band top, and states are counted down to −12 eV, or −17 for As 4s and As 4p. A shell may have gaps between its marks, so its centre is a mean and needn't be a level. Weight in a distant band can pull a mark far out, and the centre too.", "The shares of the highest filled and the lowest empty state are means over any states that are degenerate with them. Those within 0.3 eV can differ, since a flatter band nearby can outweigh that state.", "The rest of the states lies in shells that aren't named, such as most elements' outer s, or in no orbital, as between the atoms. Most metals' empty p shells aren't projected on, so their neighbours' counts and shares take in part of that weight.", "The empty d shell of Ca is projected on for the shares, and not for the counts.", "The d shell of Ca is wide enough to take in part of the neighbours' states, so its weight in the filled states can be too high.", "These states are calculated without spin–orbit coupling, which would split Au 5d.", "The remaining notes are on the crystal's structure and ground state.", "The ground state's two gaps alone don't show whether spin–orbit coupling has inverted the bands.", "With spin–orbit coupling a gap in r²SCAN is usually too narrow, unless the bands are inverted, so it needn't be nearer the real one than the gap without."], "caution": "The crystal's structure or ground state is in some doubt; see the notes after the results.", "values": {"filled_shells": {"Au 5d": {"electrons_per_atom": 9.9, "centre_eV": -4.67, "lower_mark_eV": -4.9, "upper_mark_eV": -4.2}, "As 4s": {"electrons_per_atom": 1.8, "centre_eV": -10.62, "lower_mark_eV": -10.8, "upper_mark_eV": -8.6}, "As 4p": {"electrons_per_atom": 4.7, "centre_eV": -2.39, "lower_mark_eV": -4.8, "upper_mark_eV": -1.1}}, "shares_within_0.3_eV_of_the_valence_band_top_percent": {"As 4p": 49, "Ca 3d": 19, "Au 5d": 3, "As 4s": 1, "the rest": 28}, "shares_within_0.3_eV_of_the_conduction_band_bottom_percent": {"Ca 3d": 55, "As 4s": 6, "As 4p": 5, "Au 5d": 1, "the rest": 33}, "shares_of_the_highest_filled_state_percent": {"As 4p": 53, "Ca 3d": 18, "Au 5d": 3, "the rest": 26}, "shares_of_the_lowest_empty_state_percent": {"Ca 3d": 66, "As 4s": 11, "the rest": 22}}, "structure": {"cell": {"a": 7.224}, "sites": [["Ca", "8c", 0.25, 0.25, 0.25], ["Au", "4a", 0, 0, 0], ["As", "4b", 0.5, 0.5, 0.5]], "relaxed_in": "r²SCAN", "starting_structure": "a calculated one from the Open Quantum Materials Database"}, "ground_state": {"method": "r²SCAN", "program": "our DFT code", "energy_above_hull_meV_per_atom": 57, "magnetic_order": "none"}, "notes_on_the_results": {"notes": ["The remaining notes are on the crystal's structure and ground state.", "In r²SCAN, a gap as narrow as this crystal's is often half the real one, or less."]}, "run_times": {"this_property": ["Our DFT code, r²SCAN single point with density of states, 2 runs (4 atoms, 6×6×6 k-mesh, 13×13×13 k-mesh for the density of states): 7 s each on 4 vCPUs (AMD EPYC).", "Of these, the runs added for the analysis of the shells (methods run: r²SCAN) used 28 vCPU-seconds.", "Of these, the runs added for the analysis of the band edges (methods run: r²SCAN) used 28 vCPU-seconds.", "A calculation may also rest on runs that weren't added for it."]}}